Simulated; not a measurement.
{"defect": "a vacancy of O", "passivant": "F", "place": "0.3 Å into the amorphous SiO₂ from interface 1, strained Si₀.₇₅Ge₀.₂₅(110) under SiO₂", "stack": "SiO₂ on strained Si₀.₇₅Ge₀.₂₅(110)", "series": ["the passivants of one O vacancy (at O161, a vacancy of O) in a stack of SiO₂ on strained Si₀.₇₅Ge₀.₂₅(110), by the passivant"], "model": "The clean cell has 231 atoms and is 10.9 × 11.5 Å in the plane. It repeats 19 Å of Si₀.₇₅Ge₀.₂₅ and 12 Å of amorphous SiO₂, with no vacuum. In the plane the Si₀.₇₅Ge₀.₂₅ has r²SCAN's lattice constant of Si (a = 5.444 Å). The alloy has its share of Ge in each plane, at random, but its atoms that bond to the film's anions are all Si, and so are those that bear H. Its band edges are those of a 16-atom cell, which in r²SCAN lay within 0.06 eV (about 10% of the gap) of the mean of six random 64-atom ones. The film is one small, fully bonded network of about 2.3 g/cm³, which stands in for the glass. The channel's atoms with one, two and three bonds to O number 10, 1 and 0 at interface 1, and 10, 0 and 0 at interface 2. The cell has the bonds of a model of SiO₂ on Si(110). That is one of 48 networks that were annealed by switching bonds under a model of springs, with six H atoms on chosen sorts of site. The learned potential PET-MAD relaxed the lowest, and r²SCAN chose among eight for a low energy, a clean gap, a small field in the channel and a usual density. The cell was aged until 47 anneals and pushes with PET-MAD proposed nothing that r²SCAN put 0.01 eV lower. r²SCAN then relaxed its atoms and its period. A real interface has many local structures, and this is only one.", "method": "Plane-wave PAW DFT in our DFT code, with waves that fade out about a cutoff of 510 eV and end at 561, the one k-point (¼, ¼, ¼) and 0.01 eV of Gaussian smearing. The meta-GGA r²SCAN and the screened hybrid HSE06 each relaxed all the atoms, at a fixed lattice. The learned potential PET-MAD, which knows no charge, relaxed 46 starts of the bare defect and 48 with the passivant, and proposed their forms. Rough neutral single points, and then the relaxed states' orbitals, suggested which charges could be stable with the Fermi level between about -1.6 and 2.5 eV on HSE06's scale below. No charge past ±4 was tried, nor past ±2 in a cell that differs from the clean one only by an O atom or an added H. r²SCAN relaxed the likeliest forms, and any that were built by rule, with the charge +2, +1, 0, −1 or −2 when bare and +1, 0 or −1 with the passivant. In each charge that the bare defect or the passivated one held, it also relaxed any new form among the lowest two that another learned potential found from those forms and 32 or more distortions. For the bare and the passivated defect that search had two rounds, whose starts and forms are counted together, repeats included. The second had more and other distortions, and handed up to twice as many forms to r²SCAN. HSE06 relaxed the lowest of them, and further starts. Each charge's lowest state was then solved again with a free spin and a search for lower electronic states. A charge counts only if it stays at the defect, and its periodic images are removed by this study's own solution of Komsa and Pasquarello's model for layered dielectrics. The single points are only of the charges that HSE06 holds. So small a cell can't show a shallow level. A layer's band edges are calculated apart, in the same functional on a k-mesh, and lined up by the potential at its inner atoms. They are the bulk material's, and lack a thin layer's confinement, though a monolayer's are those of the lone sheet. A crystal's have r²SCAN's shift from spin–orbit coupling, which nothing else has, and a glass's lie in the tails of its bands. No energy has vibrations or temperature.", "known_errors": "Against 10 measured activation energies of H₂'s reaction with dangling bonds and of the H's loss, with zero-point terms, HSE06 was 0.35 eV off on average (16% of their size). That missed our marks, but beat predicting no change between like cases. The others' mean misses were: HISS 0.36 eV (17%), r²SCAN 0.39 eV (18%). At the Si and Ge of a channel, its barriers counted from H₂ in the gas were on average 0.33 eV too low (21%), and its energies to free an H atom 0.48 eV too high (18%). Some of the measured barriers count from H₂ dissolved in the oxide, which could move that first error by 0.1 eV (6%) either way. Those are all in Si, SiGe, SiC or SiO₂, and no other material's, passivant's or step's energy was checked. r²SCAN's anharmonic X–H stretches were on average 2.6% from 12 measured ones, some of them on free surfaces. That failed our check, as it did no better between like cases than predicting no change. Against 10 measured levels of dangling bonds at Si and SiC under SiO₂, HSE06 was 0.58 eV off on average (28% of the gap). That failed our check, as it did no better between like cases than predicting no change. On Si its +1/0 levels were on average 0.31 eV too low (28%), and its 0/−1 levels 0.13 eV too high (12%). On SiC those of a C adatom over a second-layer C, which may not be the measured centre, were 2.01 eV too high (62%). Against 46 measured levels of main-group defects in bulk crystals, placed in the middle of such stacks' channels, HSE06 gave a value for 43, and was 0.13 eV off on average (7% of the gap). That missed our marks, but beat predicting no change between like cases. Against 24 measured levels of transition metals placed likewise, HSE06 was 0.18 eV off on average (13% of the gap). That passed our check. Against 9 measured levels in insulators, which are less surely assigned, HSE06 gave a value for 7, and was 0.54 eV off on average (8% of the insulator's calculated gap), mostly too low. That missed our marks, but beat predicting no change between like cases. Against 36 measured valence offsets at insulators, HSE06 was 0.73 eV off on average (36% of their size), mostly too low. That missed our marks, but beat predicting no change between like cases. HSE06's isotropic hyperfine couplings were a median of 22% from 9 measured ones. That missed our marks, but beat predicting no change between like cases. A 4×4 k-mesh moved r²SCAN's formation energies of seven defects by up to 0.03 eV (about 1%) in a stack on Si that is 12 Å wide, and a Si vacancy's by 0.18 eV (about 5%) in one of 11 Å. The search for forms had one round unless the method says two, and it can miss a lower one, above all in a glass. After one round, a harder search put some charge over 0.1 eV lower in r²SCAN in 18 of 70 random defects, by 0.55 eV on average (19% of those formation energies) and up to 1.3. After two, a third round did so in 8 of 50 others, by 0.47 eV on average (23% of those formation energies) and up to 1.0. A state with fewer than two unpaired electrons had our DFT code's light search for lower electronic states, and its standard one lowered none of 180 such states. In 139 defects, VASP's r²SCAN levels on the same structures differed by 0.02 eV on average (0.8% of the first layer's HSE06 gap). In 73 cases drawn at random, a wider search from another seed found a passivated form over 0.1 eV lower in r²SCAN for 21, by up to 3.44 eV (74% of its binding energy). In 69 cases, VASP's r²SCAN binding energy on the same structures differed by 0.03 eV on average (0.5%).", "notes": ["The lone interstitial: In HSE06's charge −1 it brings the new bond Si138–F232.", "Bare: In HSE06 these atoms have left their sites in the clean stack, by up to 2.3 Å: in charge −1 and −2, O205. The energies and levels of such a charge include that rearrangement.", "Bare: The defect may have further levels in its own layer's wider gap, since a charge whose orbital lies in the bands of Si₀.₇₅Ge₀.₂₅ can't be kept on it here.", "Bare: At a level outside the gap of Si₀.₇₅Ge₀.₂₅, one of the two charges would in time give its carrier to those bands. It stays at the defect here, since this thin cell's gap is wider or its own atoms hold it.", "With the passivant: The defect may have further levels in its own layer's wider gap, since a charge whose orbital lies in the bands of Si₀.₇₅Ge₀.₂₅ can't be kept on it here."], "conventions": "Edges, levels and orbitals count from each functional's own valence edge of Si₀.₇₅Ge₀.₂₅, where that layer comes nearest to the bare defect, though a lone interstitial inside that layer counts from the edge at its own place. A built-in field makes that edge vary with depth, which moves any energy that changes the charge. A binding energy is what it takes to remove the passivant, and a reaction energy is negative where passivation gives energy off. An energy at an edge or at mid-gap has the Fermi level there in Si₀.₇₅Ge₀.₂₅, and each defect in its lowest held charge. Atoms keep their numbers in the clean stack, added ones follow those, and z runs across the layers. Each near atom is at its periodic image nearest the defect, so a bond may cross the cell's edge. An IAO charge is an atom's charge in our DFT code's intrinsic atomic orbitals.", "band_edges_eV": {"HSE06": {"Si₀.₇₅Ge₀.₂₅": {"valence": 0.0, "conduction": 0.9}, "amorphous SiO₂": {"valence": -3.81, "conduction": 3.66}}, "HISS": {"Si₀.₇₅Ge₀.₂₅": {"valence": 0.0, "conduction": 1.16}, "amorphous SiO₂": {"valence": -4.31, "conduction": 4.23}}, "TASK": {"Si₀.₇₅Ge₀.₂₅": {"valence": 0.0, "conduction": 0.82}, "amorphous SiO₂": {"valence": -3.56, "conduction": 4.94}}, "r²SCAN": {"Si₀.₇₅Ge₀.₂₅": {"valence": 0.0, "conduction": 0.55}, "amorphous SiO₂": {"valence": -3.2, "conduction": 3.16}}, "G₀W₀ from HSE06, in the bulk crystal, on HSE06's scale, with no like correction to the defect's levels": {"known_error": "G₀W₀'s edges aren't shown to be better than the hybrids'. It has no vertex terms or vibrations, its gap of Si is 1.41 eV, or 26% over the 1.12 measured at room temperature, and a start from r²SCAN made seven crystals' gaps 6 to 15% narrower.", "Si₀.₇₅Ge₀.₂₅": {"valence": -0.55, "conduction": 0.61}}}, "binding_energy_eV": {"against a free F atom": {"with both in charge 0": {"HSE06": 3.78, "HISS": 3.93, "r²SCAN": 4.08}, "with both in charge −1": {"HSE06": 5.78, "HISS": 5.77, "r²SCAN": 5.89}, "at the valence edge": {"HSE06": 4.46, "HISS": 4.82, "r²SCAN": 4.45}, "at mid-gap": {"HSE06": 4.01, "HISS": 4.24, "r²SCAN": 4.17}, "at the conduction edge": {"HSE06": 4.05, "HISS": 4.07, "r²SCAN": 4.23}}, "against interstitial F, as found at one place 5.9 Å into the amorphous SiO₂": {"at the valence edge, where HSE06 gives that the charge −1": {"HSE06": 1.92, "r²SCAN": 1.39}, "at mid-gap, where HSE06 gives that the charge −1": {"HSE06": 1.03, "r²SCAN": 0.84}, "at the conduction edge, where HSE06 gives that the charge −1": {"HSE06": 0.62, "r²SCAN": 0.62}}}, "reaction_energy_at_mid-gap_eV": {"exchanging atoms with F₂ molecules": {"HSE06": -3.23, "HISS": -3.6, "r²SCAN": -3.32}, "from HF, giving off 1/2 H₂": {"HSE06": -0.33, "HISS": -0.56, "r²SCAN": -0.5}}, "effect on the gap of Si₀.₇₅Ge₀.₂₅": {"bare, it is neutral across the gap; with the passivant, it has a deep level in the gap": ["HSE06", "HISS", "TASK", "r²SCAN"]}, "lowest_held_charges_as_the_Fermi_level_rises_through_that_gap": {"bare": {"HSE06": ["0"], "HISS": ["0"], "TASK": ["0"], "r²SCAN": ["0"]}, "passivated": {"HSE06": ["+1", "−1"], "HISS": ["+1", "0", "−1"], "TASK": ["+1", "−1"], "r²SCAN": ["+1", "0", "−1"]}}, "charge_transition_levels_eV": {"bare": {"0/−1, which are never the lowest together in HSE06": {"HSE06": 2.62, "HISS": 2.86, "TASK": 2.71, "r²SCAN": 2.21}, "0/−2": {"HSE06": 1.79, "HISS": 2.08, "TASK": 1.78, "r²SCAN": 1.46}, "−1/−2, which are never the lowest together in HSE06": {"HSE06": 0.96, "HISS": 1.31, "TASK": 0.84, "r²SCAN": 0.71}}, "passivated": {"+1/0, which are never the lowest together in HSE06": {"HSE06": 0.68, "HISS": 0.9, "TASK": 0.41, "r²SCAN": 0.37}, "+1/−1": {"HSE06": 0.65, "HISS": 0.95, "TASK": 0.34, "r²SCAN": 0.39}, "0/−1, which are never the lowest together in HSE06": {"HSE06": 0.62, "HISS": 1.01, "TASK": 0.28, "r²SCAN": 0.4}}}, "agreement_of_the_functionals": {"spread_of_the_binding_energy_at_mid-gap": "0.23 eV, or 6% of HSE06's binding energy", "all_give_the_reaction_with_the_elements_one_sign": true}, "bare_at_mid-gap_in_HSE06": [{"charge": "0", "net_spin_moment_mu_B": 0, "atoms": [{"atom": "Si137", "bonds_angstrom": {"O166": 1.614, "O179": 1.63, "O205": 1.64, "Si112": 2.425}, "bond_angles_degrees": [104.2, 105.7, 107.0, 112.6, 112.8, 113.6], "iao_charge": 1.47, "iao_charge_in_the_clean_stack": 1.81}, {"atom": "Si112", "bonds_angstrom": {"Si119": 2.347, "Si137": 2.425, "Ge101": 2.43, "Si109": 2.436}, "bond_angles_degrees": [88.0, 101.8, 102.9, 108.0, 108.8, 144.1], "iao_charge": -0.17, "iao_charge_in_the_clean_stack": 0.53}], "distances_across_the_defect_angstrom": {"Si137–Si112": 2.43}, "new_bonds_angstrom": {"Si112–Si137": 2.43}, "largest_move_of_a_host_atom_angstrom": {"within 5 Å": 0.47, "beyond": 0.17}, "included_correction_for_periodic_images_eV": 0.0}], "passivated_in_HSE06": [{"charge": "+1", "net_spin_moment_mu_B": 0, "atoms": [{"atom": "F232", "bonds_angstrom": {"Si137": 1.704, "Si112": 1.906}, "bond_angles_degrees": [138.4], "iao_charge": -0.46}, {"atom": "Si137", "bonds_angstrom": {"O166": 1.566, "O179": 1.584, "O205": 1.585, "F232": 1.704}, "bond_angles_degrees": [97.8, 102.0, 110.5, 111.1, 113.9, 119.7], "iao_charge": 1.87, "iao_charge_in_the_clean_stack": 1.81}, {"atom": "Si112", "bonds_angstrom": {"F232": 1.906, "Si119": 2.341, "Si109": 2.367, "Ge101": 2.399}, "bond_angles_degrees": [94.7, 96.8, 111.1, 115.8, 117.3, 118.2], "iao_charge": 0.35, "iao_charge_in_the_clean_stack": 0.53}], "distances_across_the_defect_angstrom": {"Si137–Si112": 3.38}, "new_bonds_angstrom": {"Si112–F232": 1.91, "Si137–F232": 1.7}, "largest_move_of_a_host_atom_angstrom": {"within 5 Å": 0.22, "beyond": 0.11}, "localised_orbitals": [{"eV": 1.07, "spin": "both", "filling": 0.0, "share_on_the_near_atoms": 0.44, "largest_shares": {"Si112": 0.21, "Si100": 0.05, "F232": 0.05, "Si109": 0.05}}], "included_correction_for_periodic_images_eV": 0.06, "near_atoms_angstrom": {"F232": [0.22, -0.04, -0.02], "Si137": [-0.48, 1.4, 0.58], "Si112": [1.41, -0.57, -1.41], "O179": [-2.0, 1.21, 0.17], "O166": [-0.04, 1.24, 2.07], "O205": [0.21, 2.68, -0.07], "Ge101": [-0.22, -0.67, -3.16], "O177": [-0.3, -2.5, 2.1], "O170": [-1.92, -2.66, 0.11], "Si119": [2.7, 1.38, -1.32], "Si120": [-2.96, 1.24, -1.2], "Si117": [1.14, 3.11, -1.38], "Si98": [-1.65, 1.25, -3.15], "Si155": [-0.95, -3.54, 1.06], "O186": [3.53, 1.48, 0.1], "Si109": [2.51, -2.65, -1.16], "Si159": [0.36, 1.73, 3.56], "Si111": [-2.93, -2.62, -1.19], "O180": [-1.76, -0.85, 3.61]}}, {"charge": "0", "net_spin_moment_mu_B": 1, "atoms": [{"atom": "F232", "bonds_angstrom": {"Si137": 1.594}, "iao_charge": -0.54}, {"atom": "Si137", "bonds_angstrom": {"O166": 1.579, "F232": 1.594, "O179": 1.601, "O205": 1.601}, "bond_angles_degrees": [101.9, 102.4, 107.8, 112.0, 113.7, 118.7], "iao_charge": 1.87, "iao_charge_in_the_clean_stack": 1.81}, {"atom": "Si112", "bonds_angstrom": {"Si109": 2.293, "Si119": 2.314, "Ge101": 2.374}, "bond_angles_degrees": [114.0, 115.4, 122.0], "iao_charge": -0.04, "iao_charge_in_the_clean_stack": 0.53}], "distances_across_the_defect_angstrom": {"Si137–Si112": 3.78}, "new_bonds_angstrom": {"Si137–F232": 1.59}, "largest_move_of_a_host_atom_angstrom": {"within 5 Å": 0.43, "beyond": 0.14}, "hirshfeld_spins": {"Si112": 0.49}, "hyperfine_couplings_MHz": [{"atom": "F232", "isotope": "F-19", "isotropic": 561.8, "principal_values": [520.0, 520.6, 644.7]}, {"atom": "Si112", "isotope": "Si-29", "isotropic": -156.9, "principal_values": [-295.3, -88.8, -86.5]}, {"atom": "Si100", "isotope": "Si-29", "isotropic": -39.7, "principal_values": [-45.8, -38.3, -34.9]}, {"atom": "Si97", "isotope": "Si-29", "isotropic": -27.3, "principal_values": [-31.1, -26.2, -24.7]}], "localised_orbitals": [{"eV": 0.37, "spin": "up", "filling": 1.0, "share_on_the_near_atoms": 0.61, "largest_shares": {"Si112": 0.39}}], "included_correction_for_periodic_images_eV": 0.0}, {"charge": "−1", "net_spin_moment_mu_B": 0, "atoms": [{"atom": "F232", "bonds_angstrom": {"Si112": 1.667}, "iao_charge": -0.59}, {"atom": "Si137", "bonds_angstrom": {"O166": 1.618, "O179": 1.63, "O205": 1.646, "Si112": 2.406}, "bond_angles_degrees": [103.4, 105.4, 105.9, 109.0, 109.2, 122.5], "iao_charge": 1.41, "iao_charge_in_the_clean_stack": 1.81}, {"atom": "Si112", "bonds_angstrom": {"F232": 1.667, "Si119": 2.342, "Si137": 2.406, "Si109": 2.417}, "bond_angles_degrees": [89.3, 90.8, 90.8, 99.2, 109.2, 159.8], "iao_charge": 0.36, "iao_charge_in_the_clean_stack": 0.53}, {"atom": "Ge101", "bonds_angstrom": {"Si98": 2.411, "Si102": 2.441, "Ge89": 2.456}, "bond_angles_degrees": [98.8, 99.9, 100.2], "iao_charge": -0.23, "iao_charge_in_the_clean_stack": -0.12}], "distances_across_the_defect_angstrom": {"Si137–Si112": 2.41}, "new_bonds_angstrom": {"Si112–Si137": 2.41, "Si112–F232": 1.67}, "broken_bonds_angstrom": {"Ge101–Si112": 2.78}, "largest_move_of_a_host_atom_angstrom": {"within 5 Å": 0.77, "beyond": 0.81}, "included_correction_for_periodic_images_eV": 0.01}], "higher_forms_with_the_passivant": {"charge +1": {"r²SCAN": [{"eV_higher": 0.57, "net_spin_moment_mu_B": 0, "new_bonds_angstrom": {"Si109–F232": 1.83, "Si112–Si137": 2.38, "Si112–F232": 1.78}, "broken_bonds_angstrom": {"Si109–Si112": 3.31}}, {"eV_higher": 1.22, "net_spin_moment_mu_B": 0, "new_bonds_angstrom": {"Si112–F232": 1.62, "Si117–Si137": 2.25, "Si119–O205": 1.72}, "broken_bonds_angstrom": {"Si117–Si119": 3.25}}]}, "charge 0": {"r²SCAN": [{"eV_higher": 0.49, "net_spin_moment_mu_B": 1, "new_bonds_angstrom": {"Si112–F232": 1.63}}, {"eV_higher": 0.55, "net_spin_moment_mu_B": 1, "new_bonds_angstrom": {"Si112–F232": 1.61}}, {"eV_higher": 0.9, "net_spin_moment_mu_B": 1, "new_bonds_angstrom": {"Si111–F232": 1.66, "Si112–Si137": 2.44}, "broken_bonds_angstrom": {"Si111–Si115": 2.76}}]}, "charge −1": {"r²SCAN": [{"eV_higher": 0.43, "net_spin_moment_mu_B": 0, "new_bonds_angstrom": {"Si112–Si137": 2.42, "Si112–F232": 1.71}}, {"eV_higher": 0.53, "net_spin_moment_mu_B": 0, "new_bonds_angstrom": {"Si111–F232": 1.73, "Si112–Si137": 2.43}}, {"eV_higher": 0.6, "net_spin_moment_mu_B": 0, "new_bonds_angstrom": {"Si112–Si137": 2.5, "Si137–F232": 1.67}}, {"eV_higher": 0.67, "net_spin_moment_mu_B": 0, "new_bonds_angstrom": {"Si137–F232": 1.59}}]}}, "run_times": ["r²SCAN relaxation in our DFT code, 39 runs (230 to 232 atoms): 51 to 853 s each on 16 vCPUs (AMD EPYC, AMD EPYC 9755, AMD EPYC 9R45, Intel Xeon, Intel Xeon 6975P-C).", "search of the defect's forms with the learned potential PET-MAD, 6 runs (230 to 232 atoms): 179 to 435 s each on 16 vCPUs (AMD EPYC, Intel Xeon).", "r²SCAN single point with a search for lower states in our DFT code, 8 runs (230 to 232 atoms): 155 to 488 s each on 16 vCPUs (AMD EPYC, Intel Xeon).", "r²SCAN rough single points on the proposed forms in our DFT code, 16 runs (230 to 232 atoms): 33 to 259 s each on 16 vCPUs (AMD EPYC, AMD EPYC 9755, Intel Xeon, Intel Xeon 6975P-C).", "relaxations with a learned potential, and not DFT, 18 runs (230 to 232 atoms): 5 to 16 s each on one shared H100.", "HSE06 relaxation in our DFT code, 6 runs (230 to 232 atoms): 279 to 897 s each on 16 vCPUs (AMD EPYC, Intel Xeon, Intel Xeon 6975P-C).", "HSE06 single point with a search for lower states in our DFT code (231 atoms): 31 s on one H200.", "HSE06 single point with a search for lower states in our DFT code, 4 runs (230 to 232 atoms): 518 to 1,579 s each on 32 vCPUs (AMD EPYC, AMD EPYC 9755, Intel Xeon).", "HISS single point with a search for lower states in our DFT code, 5 runs (230 to 231 atoms): 47 to 61 s each on one H100.", "HISS single point with a search for lower states in our DFT code (231 atoms): 48 s on one H200.", "HISS single point with a search for lower states in our DFT code (230 atoms): 907 s on 32 vCPUs (Intel Xeon).", "TASK single point with a search for lower states in our DFT code, 4 runs (230 to 231 atoms): 124 to 332 s each on 16 vCPUs (AMD EPYC, AMD EPYC 9755).", "r²SCAN relaxation in our DFT code, 26 runs (231 atoms): 12 to 27 s each on one H100.", "r²SCAN single point with a search for lower states in our DFT code, 4 runs (231 atoms): 14 to 23 s each on one H100.", "HSE06 relaxation in our DFT code, 3 runs (231 atoms): 16 to 25 s each on one H100.", "HSE06 single point with a search for lower states in our DFT code, 3 runs (231 atoms): 36 to 41 s each on one H100.", "TASK single point with a search for lower states in our DFT code, 3 runs (231 atoms): 12 to 19 s each on one H100."]}